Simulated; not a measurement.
{"formula": "SiC", "space_group": "R3m", "property": "band gap", "method": {"name": "HSE06, without phonons or spin–orbit coupling, but for the values that name the coupling", "program": "our DFT code", "known_error": "In our tests on 150 semiconductors to which it gave 1 to 4 eV, HSE06 missed the measured gap by 0.3 eV on average, and was up to about 1 eV too narrow in ionic ones."}, "notes": ["Coordinates of k are in the reciprocal axes of the conventional cell."], "caution": "The crystal's structure or ground state is in some doubt; see the notes after the results.", "values": {"band_gap_eV": 2.73, "gap_type": "indirect", "valence_top_at": "Γ", "conduction_bottom_at": "zone-boundary point k = (0, 0.5, 1)", "least_direct_gap_eV": 3.95, "least_direct_gap_at": "zone-boundary point k = (0.5, 0, 0.5)", "band_gap_with_spin_orbit_eV": 2.73}, "measured": ["The measured band gap is 2.85 eV, the lowest indirect exciton gap, at an unstated temperature, taken here to be of the form with space group R3m (quoted by Adachi, Optical Constants of Crystalline and Amorphous Semiconductors, 1999).", "A measured gap includes the effects of vibrations and of spin–orbit coupling, which usually narrow it, and an optical one is lower again by the exciton's binding. Where the gap is indirect, a value that isn't said to be direct or indirect may be the lowest direct gap.", "Measured: band gap 2.86 eV (21R, exciton energy gap, at 4.2 or 6 K).", "Measured: band gap 2.86 eV (21R, 4.2 K, indirect, exciton gap (exciton binding energy not added)).", "Measured on SiC (3C, F-43m): smallest direct gap 5.8 eV (X5v-X1c critical point transition, assigned with band calculation, reflectivity).", "Measured on SiC (cubic, F-43m): smallest direct gap 6.0 eV (300 K)."], "structure": {"cell": {"a": 3.079, "c": 52.864}, "sites": [["Si", "3a", 0, 0, 0], ["Si", "3a", 0, 0, 0.0953], ["Si", "3a", 0, 0, 0.2381], ["Si", "3a", 0, 0, 0.381], ["Si", "3a", 0, 0, 0.5238], ["Si", "3a", 0, 0, 0.6191], ["Si", "3a", 0, 0, 0.8095], ["C", "3a", 0, 0, 0.0357], ["C", "3a", 0, 0, 0.131], ["C", "3a", 0, 0, 0.2739], ["C", "3a", 0, 0, 0.4168], ["C", "3a", 0, 0, 0.5595], ["C", "3a", 0, 0, 0.6548], ["C", "3a", 0, 0, 0.8453]], "relaxed_in": "r²SCAN", "starting_structure": "a calculated one from the Materials Project"}, "ground_state": {"method": "r²SCAN", "program": "our DFT code", "energy_above_hull_meV_per_atom": 0, "band_gap_eV": 2.21, "magnetic_order": "none"}, "notes_on_the_results": {"notes": ["Spin–orbit coupling doesn't change the gap in r²SCAN on this structure, and so is taken not to change HSE06's.", "The remaining notes are on the crystal's structure and ground state.", "Another structure of this formula is level with the crystal within the error of its estimate. The estimate rests on a stored DFT result in VASP's r²SCAN, shifted by a fit to the scale of our DFT code's r²SCAN. Only the shift depends on a structure that a learned potential relaxed."]}, "run_times": {"this_property": ["Our DFT code, HSE06 single point with band energies (14 atoms, 64 k-points, bands at 1 k-point): 13 s on 16 vCPUs (AMD EPYC).", "Our DFT code, r²SCAN+SOC single point with band energies (14 atoms, 64 k-points, with a search for the band edges): 71 s on 16 vCPUs (Intel Xeon).", "Together these used 22 vCPU-minutes.", "Of these, the runs added for a study of the band edges with spin–orbit coupling used 19 vCPU-minutes."]}}